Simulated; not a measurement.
{"material": "amorphous SiO₂/largely crystalline HfO₂ with an oxide layer of 75% W and 25% Nb", "family": "dipole layers between amorphous silica and largely crystalline hafnia", "design": {"dopant": "W", "codopant": "Nb", "share": 25}, "added_cations_1e14_per_cm2": {"Nb": 1.81, "W": 5.44}, "method": "Learned potentials made this structure. NEP89 quenched the two films, and PET-MAD relaxed them, and then, with every mass set to 25 u, melted the middle of the stack at 5000 K, held it at 3200 K for 4.5 ps, cooled it to 1400 K in 9 ps and then to 100 K, and relaxed it. r²SCAN at 500 eV (PAW, Γ point, dipole correction) then relaxed it for up to 12 steps, towards 0.12 eV/Å. Atoms tagged 0 stayed where the potentials put them, and those tagged 2 moved as one body. The undoped stacks' and crystalline oxides' values were calculated beforehand in the DFT code, with the same PAW files. A threshold shift is the vacuum step of a blank, which is the same stack with a layer of HfO₂, less this stack's.", "check_against_measurements": "This method missed its check: for six elements, differences between mean shifts were 0.32 V off, where 0.25 was allowed and predicting no change gives 0.44. That supports a large change's direction, and not its size. The other quantities are unchecked. No measured shift was compared for Nb. No measured shift was compared for W.", "limits": "There is no silicon channel, gate metal or fixed charge, and the layer was put at the interface by hand. The potentials have no explicit long-range electrostatics. PET-MAD's energies favour large dipoles more than r²SCAN's do, so it probably exaggerates differences between layers. The slab's free faces can set its gap. The melt's height is fixed by an assumed volume for each oxide, which the added thickness mostly repeats.", "note": "This is one small glass. Its step scatters from glass to glass by 0.6 to 1.2 V, depending on the layer, so only the mean of many is a prediction. A state's shares are as the DFT code divides it among the atoms, and another division would give other shares.", "zero_of_the_shifts": "The blank only adds HfO₂ to HfO₂, which should shift nothing, yet its vacuum step lies 0.26 ± 0.05 V from that of the stack with no layer, for an unknown cause. So the zero of these shifts is unsure by about that much, and those from the blank were mostly more negative than the measured ones. This layer's mean shift is negative from the blank and positive from the stack with no layer, so the calculation doesn't show which way it moves a threshold.", "threshold_shift_of_all_cells_V": {"mean": -0.154, "standard_error": 0.077, "cells": 127, "mean_from_the_stack_with_no_layer": 0.11}, "r2SCAN": {"vacuum_step_hafnia_less_silica_eV": -0.463, "slab_gap_eV": 3.08, "highest_filled_state_shares": {"Si": 0.0, "O": 0.96, "Hf": 0.04, "W": 0.0, "Nb": 0.0}, "lowest_empty_state_shares": {"Si": 0.01, "O": 0.42, "Hf": 0.0, "W": 0.41, "Nb": 0.15}, "threshold_shift_V": -0.785, "largest_force_left_eV_per_angstrom": 0.924, "dopants": {"Nb": {"effective_coordination_number": 4.98, "oxygen_bond_angstrom": 1.929, "share_of_its_oxygens_on_Si": 0.27, "share_of_its_oxygens_on_Hf": 0.64}, "W": {"effective_coordination_number": 4.22, "oxygen_bond_angstrom": 1.817, "share_of_its_oxygens_on_Si": 0.17, "share_of_its_oxygens_on_Hf": 0.54}}, "Si_O_Si_bridges": 43, "oxygens_on_one_Si": 10, "O_O_bonds": 0}, "structure_from_the_learned_potentials": {"cell_angstrom": [10.5, 10.5, 30.0], "elements": "Si O O O O O O Si O Si O O Si O Si Si O O O O O O O Si O Si Si Si O Si O O Si O Si O O O Si Si O O O O O O Si Si O O O O O O Si Si O O O O O Si Si O O O O Si O Si O Si Hf O O Hf O O Hf Hf Hf O O Hf O O Hf O O O O O O Hf Hf O O Hf O O O O O O O O Hf O O Hf O O Hf Hf O O Hf O O O O O O Hf O Hf O O O Hf O O O Hf Hf Hf Hf O O O O O Hf Hf O O O O W O O O O O O O O Nb O W Nb O O W O O O O O O W O O W W", "tags": "1110101010101110100110010101011000111110100101100001110011010011010000012111122211122211212122121112111211122212212212112221211112122121212122221111111111111111111111111111111", "positions_angstrom": [[6.444, 4.267, 11.703], [1.513, 0.437, 10.688], [3.068, 6.072, 12.294], [4.388, 4.452, 5.954], [3.042, 9.152, 11.761], [7.135, 4.186, 5.886], [1.782, 2.907, 11.626], [8.097, 5.47, 6.262], [6.737, 3.014, 12.717], [2.338, 1.19, 5.698], [6.412, 1.044, 9.718], [5.652, 2.505, 7.331], [5.69, 7.469, 9.48], [7.073, 6.647, 9.662], [7.872, 6.686, 13.044], [0.326, 8.301, 8.323], [7.306, 7.613, 14.219], [5.387, 7.601, 7.931], [7.51, 8.94, 6.864], [5.682, 10.318, 12.036], [4.44, 6.73, 10.188], [2.685, 3.723, 7.666], [7.8, 0.941, 7.455], [1.229, 3.905, 10.446], [9.202, 10.196, 5.309], [6.585, 10.217, 10.694], [0.176, 9.542, 5.64], [3.754, 5.481, 10.905], [9.549, 5.746, 5.561], [2.571, 1.588, 11.091], [8.56, 7.495, 11.821], [5.148, 8.707, 5.669], [6.307, 1.23, 8.103], [0.181, 9.492, 7.255], [1.646, 9.331, 10.863], [4.852, 4.341, 11.275], [9.54, 8.258, 9.351], [5.913, 8.944, 9.997], [7.326, 5.191, 9.013], [5.132, 10.328, 5.926], [6.717, 5.686, 12.459], [1.743, 5.409, 5.726], [5.978, 4.854, 8.167], [2.444, 4.944, 10.122], [0.517, 6.892, 7.533], [3.278, 1.933, 9.627], [4.138, 10.156, 12.615], [0.481, 6.482, 5.959], [0.49, 7.967, 5.173], [2.345, 2.781, 5.24], [3.814, 0.568, 5.38], [8.175, 9.915, 10.952], [1.596, 8.608, 9.376], [10.444, 4.594, 11.14], [2.765, 4.144, 6.096], [6.256, 7.944, 6.601], [7.371, 4.189, 10.321], [0.657, 7.481, 17.141], [8.501, 5.274, 7.837], [3.544, 1.145, 12.274], [6.557, 0.323, 5.263], [7.849, 10.387, 6.194], [0.447, 10.347, 18.25], [0.228, 8.913, 11.579], [1.267, 0.123, 5.068], [0.92, 2.928, 9.189], [5.297, 0.058, 7.551], [2.272, 2.344, 8.411], [1.971, 1.234, 7.281], [5.749, 4.013, 6.777], [7.004, 6.656, 5.982], [9.24, 8.654, 10.922], [10.033, 2.294, 24.496], [2.006, 0.462, 21.252], [10.016, 3.788, 20.459], [0.304, 5.737, 20.787], [7.209, 0.514, 21.242], [3.636, 4.043, 24.923], [2.193, 7.542, 23.401], [4.784, 5.792, 24.489], [2.987, 4.264, 19.568], [4.719, 0.64, 21.097], [1.983, 7.793, 21.18], [10.032, 5.794, 24.505], [6.033, 5.792, 22.904], [6.075, 0.541, 24.871], [0.764, 2.068, 20.735], [2.422, 2.278, 19.413], [8.884, 7.545, 24.932], [9.845, 7.577, 20.74], [8.887, 0.55, 24.931], [7.174, 7.501, 21.286], [8.885, 4.042, 24.927], [4.782, 9.289, 24.495], [0.567, 9.271, 20.871], [0.783, 9.287, 22.92], [5.435, 1.656, 18.928], [8.444, 0.426, 19.534], [9.911, 0.506, 21.111], [0.826, 4.045, 24.87], [4.275, 5.83, 19.211], [1.737, 5.942, 19.483], [1.863, 4.054, 21.266], [3.311, 9.29, 23.107], [7.133, 4.179, 21.249], [9.026, 5.629, 13.58], [3.263, 7.524, 19.488], [8.563, 2.295, 23.108], [0.827, 0.544, 24.87], [7.449, 7.544, 23.398], [9.862, 3.541, 17.666], [3.635, 7.542, 24.922], [10.034, 9.293, 24.507], [5.816, 5.783, 20.743], [8.562, 9.296, 23.12], [3.307, 5.792, 23.106], [6.53, 2.151, 17.2], [0.79, 2.293, 22.914], [4.673, 3.85, 20.668], [4.372, 9.242, 19.402], [0.781, 5.797, 22.918], [3.314, 2.291, 23.113], [6.076, 4.049, 24.87], [6.095, 2.351, 20.794], [3.636, 0.54, 24.926], [5.787, 9.228, 20.888], [7.887, 0.279, 14.39], [1.235, 7.024, 14.485], [9.829, 9.386, 19.027], [7.45, 0.545, 23.403], [8.27, 7.973, 17.324], [8.561, 5.795, 23.117], [6.075, 7.538, 24.866], [7.728, 8.959, 15.624], [7.446, 4.045, 23.398], [3.634, 0.616, 19.438], [4.782, 2.292, 24.502], [7.196, 3.965, 17.922], [6.036, 2.298, 22.919], [5.912, 1.833, 15.157], [0.826, 7.544, 24.879], [6.036, 9.288, 22.913], [2.198, 4.042, 23.397], [2.199, 0.541, 23.399], [2.234, 9.261, 15.255], [1.78, 9.764, 19.022], [7.976, 2.38, 19.652], [4.609, 3.087, 17.03], [8.773, 3.988, 18.868], [3.835, 0.155, 17.147], [7.24, 9.24, 19.446], [4.315, 9.854, 14.166], [3.857, 7.224, 14.695], [10.491, 1.284, 18.823], [3.506, 8.003, 17.289], [8.106, 2.812, 15.674], [0.33, 10.168, 16.68], [10.146, 4.244, 13.03], [4.629, 7.466, 21.061], [3.071, 3.441, 16.256], [8.232, 7.571, 19.178], [9.295, 5.767, 19.185], [3.516, 4.626, 14.879], [0.662, 8.507, 15.768], [5.816, 9.042, 16.162], [7.731, 0.621, 17.541], [1.19, 4.539, 13.916], [6.828, 6.419, 19.071], [2.193, 4.251, 17.562], [2.251, 2.037, 15.739], [7.464, 2.017, 14.246], [9.271, 2.675, 13.363], [9.632, 8.659, 14.856], [4.004, 9.248, 16.09], [2.708, 6.098, 14.068]]}, "structure_after_r2SCAN": {"cell_angstrom": [10.5, 10.5, 30.0], "elements": "Si O O O O O O Si O Si O O Si O Si Si O O O O O O O Si O Si Si Si O Si O O Si O Si O O O Si Si O O O O O O Si Si O O O O O O Si Si O O O O O Si Si O O O O Si O Si O Si Hf O O Hf O O Hf Hf Hf O O Hf O O Hf O O O O O O Hf Hf O O Hf O O O O O O O O Hf O O Hf O O Hf Hf O O Hf O O O O O O Hf O Hf O O O Hf O O O Hf Hf Hf Hf O O O O O Hf Hf O O O O W O O O O O O O O Nb O W Nb O O W O O O O O O W O O W W", "tags": "1110101010101110100110010101011000111110100101100001110011010011010000012111122211122211212122121112111211122212212212112221211112122121212122221111111111111111111111111111111", "positions_angstrom": [[6.533, 4.249, 11.577], [1.563, 0.469, 10.676], [3.117, 6.052, 12.187], [4.388, 4.452, 5.954], [3.131, 9.168, 11.612], [7.135, 4.186, 5.886], [1.944, 2.944, 11.618], [8.097, 5.47, 6.262], [6.805, 2.9, 12.428], [2.338, 1.19, 5.698], [6.458, 1.058, 9.709], [5.652, 2.505, 7.331], [5.74, 7.495, 9.469], [7.094, 6.637, 9.653], [7.913, 6.683, 13.039], [0.326, 8.301, 8.323], [7.18, 7.605, 14.105], [5.387, 7.601, 7.931], [7.51, 8.94, 6.864], [5.783, 10.281, 11.996], [4.48, 6.796, 10.177], [2.685, 3.723, 7.666], [7.8, 0.941, 7.455], [1.317, 3.939, 10.476], [9.202, 10.196, 5.309], [6.688, 10.227, 10.659], [0.176, 9.542, 5.64], [3.825, 5.491, 10.819], [9.549, 5.746, 5.561], [2.651, 1.606, 11.037], [8.606, 7.496, 11.81], [5.148, 8.707, 5.669], [6.307, 1.23, 8.103], [0.181, 9.492, 7.255], [1.693, 9.357, 10.803], [4.951, 4.371, 11.142], [9.562, 8.24, 9.357], [6.031, 8.974, 9.923], [7.34, 5.194, 8.985], [5.132, 10.328, 5.926], [6.862, 5.592, 12.407], [1.743, 5.409, 5.726], [5.978, 4.854, 8.167], [2.521, 4.949, 10.035], [0.517, 6.892, 7.533], [3.332, 1.924, 9.563], [4.208, 10.159, 12.463], [0.481, 6.482, 5.959], [0.49, 7.967, 5.173], [2.345, 2.781, 5.24], [3.814, 0.568, 5.38], [8.269, 9.941, 10.931], [1.614, 8.637, 9.323], [10.614, 4.662, 11.28], [2.765, 4.144, 6.096], [6.256, 7.944, 6.601], [7.476, 4.158, 10.224], [0.534, 7.625, 16.925], [8.501, 5.274, 7.837], [3.681, 1.162, 12.152], [6.557, 0.323, 5.263], [7.849, 10.387, 6.194], [0.125, 10.524, 17.729], [0.3, 8.921, 11.55], [1.267, 0.123, 5.068], [0.954, 2.936, 9.241], [5.297, 0.058, 7.551], [2.272, 2.344, 8.411], [1.971, 1.234, 7.281], [5.749, 4.013, 6.777], [7.004, 6.656, 5.982], [9.3, 8.652, 10.932], [9.789, 2.438, 23.992], [1.75, 0.617, 20.75], [9.685, 3.932, 19.984], [0.116, 5.833, 20.286], [6.944, 0.638, 20.742], [3.391, 4.187, 24.419], [1.949, 7.686, 22.897], [4.54, 5.935, 23.985], [2.762, 4.36, 19.041], [4.456, 0.791, 20.66], [1.735, 7.933, 20.663], [9.787, 5.937, 24.001], [5.789, 5.936, 22.4], [5.831, 0.685, 24.366], [0.416, 2.269, 20.21], [2.087, 2.421, 18.936], [8.64, 7.688, 24.428], [9.614, 7.758, 20.341], [8.643, 0.694, 24.427], [6.96, 7.629, 20.746], [8.64, 4.186, 24.422], [4.538, 9.433, 23.991], [0.357, 9.47, 20.367], [0.539, 9.431, 22.416], [5.043, 1.842, 18.492], [8.147, 0.57, 19.018], [9.658, 0.675, 20.594], [0.582, 4.189, 24.365], [4.109, 5.906, 18.696], [1.577, 6.029, 18.988], [1.592, 4.198, 20.747], [3.067, 9.434, 22.603], [6.914, 4.29, 20.736], [9.111, 5.69, 13.628], [3.055, 7.586, 19.022], [8.318, 2.439, 22.603], [0.583, 0.687, 24.366], [7.204, 7.688, 22.894], [9.216, 3.998, 17.228], [3.391, 7.685, 24.418], [9.79, 9.437, 24.003], [5.55, 5.84, 20.252], [8.318, 9.44, 22.616], [3.063, 5.936, 22.602], [6.12, 2.212, 16.784], [0.546, 2.436, 22.41], [4.405, 3.988, 20.247], [4.02, 9.393, 19.038], [0.537, 5.94, 22.414], [3.07, 2.434, 22.609], [5.832, 4.192, 24.366], [5.811, 2.454, 20.315], [3.392, 0.684, 24.422], [5.513, 9.395, 20.396], [7.971, 0.288, 14.181], [1.264, 6.946, 14.344], [9.564, 9.539, 18.584], [7.205, 0.689, 22.899], [8.122, 7.99, 17.084], [8.316, 5.939, 22.613], [5.831, 7.682, 24.362], [7.638, 9.025, 15.476], [7.202, 4.189, 22.894], [3.286, 0.759, 19.038], [4.538, 2.436, 23.998], [6.609, 4.009, 17.581], [5.792, 2.442, 22.415], [5.78, 1.675, 14.696], [0.581, 7.688, 24.375], [5.792, 9.432, 22.409], [1.953, 4.185, 22.893], [1.954, 0.685, 22.895], [2.101, 9.299, 14.991], [1.475, 10.009, 18.501], [7.646, 2.5, 19.164], [4.163, 2.847, 16.286], [8.193, 4.309, 18.532], [3.668, 0.24, 16.812], [6.978, 9.328, 18.994], [4.263, 9.889, 14.009], [3.963, 7.352, 14.521], [10.12, 1.476, 18.242], [3.317, 8.031, 16.969], [7.81, 2.913, 15.419], [-0.018, 10.19, 16.181], [10.271, 4.314, 13.16], [4.441, 7.553, 20.559], [2.592, 3.39, 15.639], [8.104, 7.666, 18.975], [9.21, 5.962, 18.803], [3.721, 4.69, 14.591], [0.535, 8.468, 15.431], [5.698, 9.056, 15.983], [7.357, 0.64, 17.064], [1.366, 4.386, 14.17], [6.913, 6.147, 18.732], [1.958, 4.256, 17.058], [1.77, 1.93, 15.304], [7.392, 1.968, 14.007], [9.38, 2.794, 13.298], [9.491, 8.518, 14.538], [3.901, 9.307, 15.82], [2.858, 6.163, 13.971]]}, "run_times": ["melt and quench of 2 cells with the learned potential PET-MAD, 64 runs (175 atoms): 2,221 to 6,387 s each on 4 vCPUs (AMD EPYC, Intel Xeon).", "r²SCAN relaxation, 128 runs (175 atoms): 112 to 1,471 s each on 16 vCPUs (AMD EPYC, Intel Xeon).", "HSE06 single point, 4 runs (175 atoms): 628 to 1,194 s each on 16 vCPUs (AMD EPYC, Intel Xeon)."]}